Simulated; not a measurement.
{"formula": "MgNi2Bi4", "space_group": "Cmcm", "property": "pair of antisites", "of": {"defect": "Bi and Mg on each other's sites", "charge": 0}, "method": {"name": "r²SCAN+rVV10 supercell, relaxed in a fixed cell", "program": "dft", "known_error": "It wasn't checked against measurement; in our tests larger cells changed it by up to 0.52 eV, and may change it by more where the two atoms aren't neighbours or leave their sites."}, "notes": ["Two nearby atoms of unlike elements, from among Bi, Mg and Ni, were exchanged in a supercell of 70 atoms that repeats every 12.0 Å, and all atoms were relaxed in the fixed cell.", "An element's sites are numbered in the order in which the structure lists them.", "The values leave out spin–orbit coupling."], "values": {"energy_to_exchange_two_nearby_atoms_eV": 1.12}, "structure": {"cell": {"a": 3.997, "b": 13.25, "c": 12.659}, "sites": [["Mg", "4c", 0, 0.2032, 0.25], ["Ni", "4c", 0, 0.0106, 0.25], ["Ni", "4c", 0, 0.3957, 0.25], ["Bi", "8f", 0, 0.1581, 0.6191], ["Bi", "8f", 0, 0.4358, 0.6173]], "relaxed_in": "r²SCAN+rVV10", "starting_structure": "a calculated one from the Open Quantum Materials Database"}, "ground_state": {"method": "r²SCAN+rVV10", "program": "dft", "energy_above_hull_meV_per_atom": 0, "magnetic_order": "none"}, "notes_on_the_results": {"notes": ["The cheapest pair that stays exchanged is Bi2–Mg (3.20 Å), whose exchange takes 1.12 eV.", "The mean distance to the atoms that were nearest to each site goes from 2.73 to 2.72 Å with Mg on Bi2's site (3 Ni, which end at 2.64 to 2.88 Å) and from 2.55 to 2.61 Å with Bi on Mg's site (2 Ni). The only distance that shortens by 0.4 Å or more, to under 3.6 Å, is Bi–Mg, from 3.56 to 3.15 Å. One Bi atom moves by 0.7 Å.", "A learned potential (PET-OMat) gave DFT its first guesses, and found no other low minimum by pushing the atoms around this pair, leaving aside any in which it goes back. Also relaxed: Bi1–Mg (3.18 Å), 0.24 eV higher; Mg–Ni1 (2.55 Å), 0.68 eV higher; Mg–Ni2 (2.55 Å), 0.81 eV higher; Bi2–Ni2 (5.11 Å), 1.53 eV higher; Bi2–Ni1 (5.16 Å), 2.49 eV higher; Bi1–Ni1 (4.87 Å), 2.70 eV higher; Bi1–Ni1 (5.10 Å) from its first guess, 2.71 eV higher; Bi2–Ni2 (4.88 Å), 2.71 eV higher; Bi1–Ni1 (5.10 Å) from a pushed guess, 2.80 eV higher; Bi2–Ni2 (4.68 Å), 3.08 eV higher; Bi1–Ni2 (6.16 Å), 3.28 eV higher. Part of that comparison is only on the relaxation's coarser k-points. Bi2–Ni1 (2.71 Å), Bi2–Ni2 (2.79 Å), Bi1–Ni2 (2.69 Å) and Bi1–Ni1 (2.78 Å) don't count, since on relaxing one of the two atoms goes back to its own site. Further pairs were relaxed only with that potential, which puts Bi1–Ni1 (5.06 Å) and Bi1–Ni2 (5.63 Å) higher, though it can misrank them, but can't rule out Bi1–Ni2 (6.26 Å) and Bi1–Ni2 (6.14 Å)."]}, "run_times": {"this_property": ["The learned potential PET-OMat, relaxations of a supercell with an antisite pair, 2 runs (70 atoms): 45 s (8 defect positions) and 99 s (11 defect positions) on 16 vCPUs (Intel Xeon).", "r²SCAN+rVV10 relaxation in a fixed cell, 19 runs (70 atoms, 16 k-points): from 72 s (4 steps) to 13 min (20 steps) on 16 vCPUs (AMD EPYC), summing to 84 min.", "r²SCAN+rVV10 single point, 34 runs: from 17 s (14 atoms, 450 k-points) to 7.3 min (70 atoms, 16 k-points, spin-polarised) on 16 vCPUs (AMD EPYC), summing to 2.4 h.", "r²SCAN+rVV10 single point (14 atoms, 80 k-points): 21 s on 4 vCPUs (AMD EPYC).", "Together these used 61 vCPU-hours.", "Its runs, timed or not, include those on the perfect crystal."]}}